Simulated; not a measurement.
{"formula": "SrGa2As2", "space_group": "P2/m", "property": "band gap", "method": {"name": "HSE06, without phonons or spin–orbit coupling, but for the values that name the coupling", "program": "dft"}, "notes": ["Coordinates of k are in the reciprocal axes of the conventional cell."], "values": {"band_gap_eV": 0.83, "gap_type": "direct", "valence_top_at": "zone-boundary point k = (0.5, 0, −0.5)", "conduction_bottom_at": "zone-boundary point k = (0.5, 0, −0.5)", "least_direct_gap_eV": 0.83, "band_gap_with_spin_orbit_eV": 0.82}, "structure": {"cell": {"a": 9.621, "b": 4.056, "c": 12.559, "beta": 95.84}, "sites": [["Sr", "1a", 0, 0, 0], ["Sr", "1g", 0.5, 0, 0.5], ["Sr", "2n", 0.2011, 0.5, 0.2758], ["Ga", "2m", 0.1077, 0, 0.5633], ["Ga", "2m", 0.4, 0, 0.0533], ["Ga", "2n", 0.196, 0.5, 0.8238], ["Ga", "2n", 0.3932, 0.5, 0.7198], ["As", "2m", 0.0522, 0, 0.7576], ["As", "2m", 0.4504, 0, 0.2536], ["As", "2n", 0.244, 0.5, 0.0236], ["As", "2n", 0.2594, 0.5, 0.5343]], "relaxed_in": "r²SCAN", "starting_structure": "a calculated one from the Materials Project"}, "ground_state": {"method": "r²SCAN", "program": "dft", "energy_above_hull_meV_per_atom": 0, "band_gap_eV": 0.59, "magnetic_order": "none"}, "notes_on_the_results": {"notes": ["The gap with spin–orbit coupling is HSE06's, less the 0.01 eV that the coupling takes from the gap in r²SCAN on this structure."], "on_the_method": {"known_error": "In our tests on 27 semiconductors to which it gave under 1 eV, HSE06 missed the measured gap by 0.2 eV on average."}}, "run_times": {"this_property": ["HSE06 single point with band energies (20 atoms, 36 k-points, bands at 2 k-points): 36 s on 32 vCPUs (AMD EPYC).", "r²SCAN+SOC single point with band energies (20 atoms, 36 k-points, with a search for the band edges over many further k-points): 51 s on 16 vCPUs (AMD EPYC).", "Together these used 33 vCPU-minutes.", "Of these, the runs added for a study of the band edges with spin–orbit coupling (methods run: r²SCAN+SOC) used 14 vCPU-minutes.", "A calculation may also rest on runs that weren't added for it."]}}